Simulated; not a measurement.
{"material": "amorphous Be₀.₈In₀.₂O₁.₁ on GaN", "family": "amorphous insulators on GaN and silicon carbide", "design": {"channel": "GaN", "host": "Be", "guest": "In", "share": 0.2, "nitrogen": 0}, "what": "one periodic stack of amorphous Be₀.₈In₀.₂O₁.₁ and GaN(0001), with two interfaces", "formula": "Be56Ga120In14H18N120O86", "method": "Quenched from the melt with the learned potential PET-MAD, and partly relaxed in r²SCAN with the channel's inner planes held. The barriers use this stack's line-up, HSE06 edges for the channel, and dielectric-dependent PBE0 edges for the vibrating glass. The channel is two mirrored halves, whose backs are capped with hydrogen and face each other across a gap.", "check_against_measurements": {"summary": "Barriers for holes were compared with 18 photoemission values from three groups, mostly of simple oxides on GaN. A change of insulator within one group's values was 0.63 eV off, against 1.03 eV for predicting no change, but among the metal oxides alone it was hardly better than predicting no change. Barriers for electrons failed the same check (1.6 eV off, no better than no change), and oxynitrides, the interface's own dipole and the other properties are unchecked.", "properties": {"barrier for holes": {"bar": "missed, with an error in a change of 0.63 eV, where 0.5 was allowed and predicting no change gives 1.03", "least_change_taken_as_resolved": "0.65 eV"}}, "failed": {"barrier for electrons": "an error in a change of 1.63 eV, against a bar of 0.50 and 1.60 for predicting no change"}}, "known_limit": "Against 12 measured cases on GaN and SiC, ten of this method's conduction edges were within about 0.8 eV, as often high as low. MgO's was about 3 eV too low, and that of an oxide of Al and Ti 1.5 eV too high. So a change in the barrier for electrons between insulators was no better than predicting none.", "caveats": ["By our own rule, a cell is partly crystallised if its cations' strongest Bragg peak is over half a perfect crystal's. Glassy ones have 0.15 to 0.4 of it, and some lie between.", "The hybrid's gaps of these glasses can miss those of real films by about 2 eV either way. Silica's is 9.9 eV against a measured 8.9 (Afanas'ev and Stesmans, 2000), and MgO's barriers on GaN are 2.3 eV for holes and 0.1 for electrons, against a measured 1.2 and 2.8 (Supardan and colleagues, 2019)."], "quench_ps": 14.1, "partly_crystallised": false, "strongest_bragg_peak_of_the_cations": 0.129, "barriers_ev": {"electrons": 1.013, "holes": 1.315}, "r2scan_gap_at_one_k_point_ev": 2.304, "largest_force_left_ev_angstrom": 0.103, "structure_from_learned_potential": {"lattice_angstrom": [[9.567, 5.524, 0.0], [-9.567, 5.524, 0.0], [0.0, 0.0, 45.911]], "sites_fractional": [["Ga", 0.0, 0.5005, 0.6112], ["Ga", 0.1603, 0.8275, 0.6106], ["Ga", 0.0035, 0.9972, 0.6097], ["Ga", 0.1704, 0.327, 0.613], ["Ga", 0.3336, 0.6664, 0.6083], ["Ga", 0.3338, 0.1629, 0.611], ["Ga", 0.4955, 0.4936, 0.6115], ["Ga", 0.6682, 0.8365, 0.6103], ["Ga", 0.4953, 0.9984, 0.6085], ["Ga", 0.6638, 0.3321, 0.61], ["Ga", 0.8228, 0.66, 0.6114], ["Ga", 0.8328, 0.1694, 0.6126], ["N", 0.1648, 0.6647, 0.5966], ["N", 0.3254, 0.9941, 0.5963], ["N", 0.1685, 0.164, 0.5963], ["N", 0.3305, 0.4961, 0.5978], ["N", 0.5027, 0.835, 0.5961], ["N", 0.4979, 0.3301, 0.5961], ["N", 0.6593, 0.6645, 0.5972], ["N", 0.837, 0.0043, 0.598], ["N", 0.6662, 0.166, 0.5972], ["N", 0.8323, 0.4991, 0.597], ["N", 0.9912, 0.8251, 0.597], ["N", 0.0037, 0.3333, 0.5992], ["Ga", 0.1659, 0.6666, 0.5542], ["Ga", 0.3317, 0.9995, 0.5542], ["Ga", 0.1674, 0.1669, 0.5544], ["Ga", 0.333, 0.4986, 0.5548], ["Ga", 0.5009, 0.8337, 0.5539], ["Ga", 0.4996, 0.3329, 0.5543], ["Ga", 0.6655, 0.666, 0.5547], ["Ga", 0.834, 0.0011, 0.5549], ["Ga", 0.6672, 0.167, 0.5545], ["Ga", 0.8334, 0.5003, 0.5546], ["Ga", 0.9986, 0.8319, 0.5545], ["Ga", 0.0011, 0.3333, 0.5555], ["N", 0.0, 0.5, 0.5406], ["N", 0.1667, 0.8333, 0.5406], ["N", 0.0, 0.0, 0.5406], ["N", 0.1667, 0.3333, 0.5406], ["N", 0.3333, 0.6667, 0.5406], ["N", 0.3333, 0.1667, 0.5406], ["N", 0.5, 0.5, 0.5406], ["N", 0.6667, 0.8333, 0.5406], ["N", 0.5, 0.0, 0.5406], ["N", 0.6667, 0.3333, 0.5406], ["N", 0.8333, 0.6667, 0.5406], ["N", 0.8333, 0.1667, 0.5406], ["Ga", 0.0, 0.5, 0.498], ["Ga", 0.1667, 0.8333, 0.498], ["Ga", 0.0, 0.0, 0.498], ["Ga", 0.1667, 0.3333, 0.498], ["Ga", 0.3333, 0.6667, 0.498], ["Ga", 0.3333, 0.1667, 0.498], ["Ga", 0.5, 0.5, 0.498], ["Ga", 0.6667, 0.8333, 0.498], ["Ga", 0.5, 0.0, 0.498], ["Ga", 0.6667, 0.3333, 0.498], ["Ga", 0.8333, 0.6667, 0.498], ["Ga", 0.8333, 0.1667, 0.498], ["N", 0.1667, 0.6667, 0.484], ["N", 0.3333, 1.0, 0.484], ["N", 0.1667, 0.1667, 0.484], ["N", 0.3333, 0.5, 0.484], ["N", 0.5, 0.8333, 0.484], ["N", 0.5, 0.3333, 0.484], ["N", 0.6667, 0.6667, 0.484], ["N", 0.8333, 1.0, 0.484], ["N", 0.6667, 0.1667, 0.484], ["N", 0.8333, 0.5, 0.484], ["N", 0.0, 0.8333, 0.484], ["N", 1.0, 0.3333, 0.484], ["Ga", 0.1667, 0.6667, 0.4414], ["Ga", 0.3333, 1.0, 0.4414], ["Ga", 0.1667, 0.1667, 0.4414], ["Ga", 0.3333, 0.5, 0.4414], ["Ga", 0.5, 0.8333, 0.4414], ["Ga", 0.5, 0.3333, 0.4414], ["Ga", 0.6667, 0.6667, 0.4414], ["Ga", 0.8333, 1.0, 0.4414], ["Ga", 0.6667, 0.1667, 0.4414], ["Ga", 0.8333, 0.5, 0.4414], ["Ga", 0.0, 0.8333, 0.4414], ["Ga", 1.0, 0.3333, 0.4414], ["N", 0.0, 0.5, 0.4275], ["N", 0.1667, 0.8333, 0.4275], ["N", 0.0, 0.0, 0.4275], ["N", 0.1667, 0.3333, 0.4275], ["N", 0.3333, 0.6667, 0.4275], ["N", 0.3333, 0.1667, 0.4275], ["N", 0.5, 0.5, 0.4275], ["N", 0.6667, 0.8333, 0.4275], ["N", 0.5, 0.0, 0.4275], ["N", 0.6667, 0.3333, 0.4275], ["N", 0.8333, 0.6667, 0.4275], ["N", 0.8333, 0.1667, 0.4275], ["Ga", 0.0, 0.5, 0.3848], ["Ga", 0.1667, 0.8333, 0.3848], ["Ga", 0.0, 0.0, 0.3848], ["Ga", 0.1667, 0.3333, 0.3848], ["Ga", 0.3333, 0.6667, 0.3848], ["Ga", 0.3333, 0.1667, 0.3848], ["Ga", 0.5, 0.5, 0.3848], ["Ga", 0.6667, 0.8333, 0.3848], ["Ga", 0.5, 0.0, 0.3848], ["Ga", 0.6667, 0.3333, 0.3848], ["Ga", 0.8333, 0.6667, 0.3848], ["Ga", 0.8333, 0.1667, 0.3848], ["N", 0.1667, 0.6667, 0.3709], ["N", 0.3333, 1.0, 0.3709], ["N", 0.1667, 0.1667, 0.3709], ["N", 0.3333, 0.5, 0.3709], ["N", 0.5, 0.8333, 0.3709], ["N", 0.5, 0.3333, 0.3709], ["N", 0.6667, 0.6667, 0.3709], ["N", 0.8333, 1.0, 0.3709], ["N", 0.6667, 0.1667, 0.3709], ["N", 0.8333, 0.5, 0.3709], ["N", 0.0, 0.8333, 0.3709], ["N", 1.0, 0.3333, 0.3709], ["H", 0.3333, 1.0, 0.3487], ["H", 0.1667, 0.1667, 0.3487], ["H", 0.3333, 0.5, 0.3487], ["H", 0.5, 0.8333, 0.3487], ["H", 0.6667, 0.6667, 0.3487], ["H", 0.6667, 0.1667, 0.3487], ["H", 0.8333, 0.5, 0.3487], ["H", 0.0, 0.8333, 0.3487], ["H", 1.0, 0.3333, 0.3487], ["Ga", 0.0076, 0.5031, 0.9999], ["Ga", 0.1692, 0.8287, 0.9995], ["Ga", 0.9987, 0.0013, 0.9995], ["Ga", 0.1712, 0.3291, 0.9987], ["Ga", 0.334, 0.6634, 0.9987], ["Ga", 0.3348, 0.162, 0.0003], ["Ga", 0.506, 0.5022, 0.9993], ["Ga", 0.6675, 0.844, 0.9977], ["Ga", 0.5001, 0.0016, 0.9996], ["Ga", 0.6752, 0.3332, 0.9983], ["Ga", 0.8344, 0.6679, 0.0068], ["Ga", 0.8414, 0.1724, 0.9982], ["N", 0.1705, 0.6659, 0.0149], ["N", 0.3332, 0.9963, 0.0141], ["N", 0.1683, 0.1623, 0.0144], ["N", 0.3361, 0.4974, 0.0131], ["N", 0.4987, 0.8329, 0.0127], ["N", 0.5063, 0.3325, 0.0126], ["N", 0.6706, 0.6761, 0.0135], ["N", 0.8339, 0.0038, 0.014], ["N", 0.6709, 0.1654, 0.0134], ["N", 0.8368, 0.5014, 0.0138], ["N", 0.0032, 0.8354, 0.0132], ["N", 0.0075, 0.3362, 0.0138], ["Ga", 0.1674, 0.6664, 0.0566], ["Ga", 0.3336, 0.9996, 0.0565], ["Ga", 0.1669, 0.1665, 0.0564], ["Ga", 0.3328, 0.4994, 0.0558], ["Ga", 0.4997, 0.8332, 0.0558], ["Ga", 0.5011, 0.3331, 0.0557], ["Ga", 0.6654, 0.6684, 0.0568], ["Ga", 0.833, 0.0008, 0.0561], ["Ga", 0.6677, 0.1661, 0.0559], ["Ga", 0.8337, 0.4982, 0.0571], ["Ga", 0.0025, 0.8358, 0.0569], ["Ga", 0.0012, 0.3332, 0.0561], ["N", 0.0, 0.5, 0.0705], ["N", 0.1667, 0.8333, 0.0705], ["N", 0.0, 0.0, 0.0705], ["N", 0.1667, 0.3333, 0.0705], ["N", 0.3333, 0.6667, 0.0705], ["N", 0.3333, 0.1667, 0.0705], ["N", 0.5, 0.5, 0.0705], ["N", 0.6667, 0.8333, 0.0705], ["N", 0.5, 0.0, 0.0705], ["N", 0.6667, 0.3333, 0.0705], ["N", 0.8333, 0.6667, 0.0705], ["N", 0.8333, 0.1667, 0.0705], ["Ga", 0.0, 0.5, 0.1131], ["Ga", 0.1667, 0.8333, 0.1131], ["Ga", 0.0, 0.0, 0.1131], ["Ga", 0.1667, 0.3333, 0.1131], ["Ga", 0.3333, 0.6667, 0.1131], ["Ga", 0.3333, 0.1667, 0.1131], ["Ga", 0.5, 0.5, 0.1131], ["Ga", 0.6667, 0.8333, 0.1131], ["Ga", 0.5, 0.0, 0.1131], ["Ga", 0.6667, 0.3333, 0.1131], ["Ga", 0.8333, 0.6667, 0.1131], ["Ga", 0.8333, 0.1667, 0.1131], ["N", 0.1667, 0.6667, 0.1271], ["N", 0.3333, 1.0, 0.1271], ["N", 0.1667, 0.1667, 0.1271], ["N", 0.3333, 0.5, 0.1271], ["N", 0.5, 0.8333, 0.1271], ["N", 0.5, 0.3333, 0.1271], ["N", 0.6667, 0.6667, 0.1271], ["N", 0.8333, 1.0, 0.1271], ["N", 0.6667, 0.1667, 0.1271], ["N", 0.8333, 0.5, 0.1271], ["N", 0.0, 0.8333, 0.1271], ["N", 1.0, 0.3333, 0.1271], ["Ga", 0.1667, 0.6667, 0.1697], ["Ga", 0.3333, 1.0, 0.1697], ["Ga", 0.1667, 0.1667, 0.1697], ["Ga", 0.3333, 0.5, 0.1697], ["Ga", 0.5, 0.8333, 0.1697], ["Ga", 0.5, 0.3333, 0.1697], ["Ga", 0.6667, 0.6667, 0.1697], ["Ga", 0.8333, 1.0, 0.1697], ["Ga", 0.6667, 0.1667, 0.1697], ["Ga", 0.8333, 0.5, 0.1697], ["Ga", 0.0, 0.8333, 0.1697], ["Ga", 1.0, 0.3333, 0.1697], ["N", 0.0, 0.5, 0.1837], ["N", 0.1667, 0.8333, 0.1837], ["N", 0.0, 0.0, 0.1837], ["N", 0.1667, 0.3333, 0.1837], ["N", 0.3333, 0.6667, 0.1837], ["N", 0.3333, 0.1667, 0.1837], ["N", 0.5, 0.5, 0.1837], ["N", 0.6667, 0.8333, 0.1837], ["N", 0.5, 0.0, 0.1837], ["N", 0.6667, 0.3333, 0.1837], ["N", 0.8333, 0.6667, 0.1837], ["N", 0.8333, 0.1667, 0.1837], ["Ga", 0.0, 0.5, 0.2263], ["Ga", 0.1667, 0.8333, 0.2263], ["Ga", 0.0, 0.0, 0.2263], ["Ga", 0.1667, 0.3333, 0.2263], ["Ga", 0.3333, 0.6667, 0.2263], ["Ga", 0.3333, 0.1667, 0.2263], ["Ga", 0.5, 0.5, 0.2263], ["Ga", 0.6667, 0.8333, 0.2263], ["Ga", 0.5, 0.0, 0.2263], ["Ga", 0.6667, 0.3333, 0.2263], ["Ga", 0.8333, 0.6667, 0.2263], ["Ga", 0.8333, 0.1667, 0.2263], ["N", 0.1667, 0.6667, 0.2402], ["N", 0.3333, 1.0, 0.2402], ["N", 0.1667, 0.1667, 0.2402], ["N", 0.3333, 0.5, 0.2402], ["N", 0.5, 0.8333, 0.2402], ["N", 0.5, 0.3333, 0.2402], ["N", 0.6667, 0.6667, 0.2402], ["N", 0.8333, 1.0, 0.2402], ["N", 0.6667, 0.1667, 0.2402], ["N", 0.8333, 0.5, 0.2402], ["N", 0.0, 0.8333, 0.2402], ["N", 1.0, 0.3333, 0.2402], ["H", 0.3333, 1.0, 0.2624], ["H", 0.1667, 0.1667, 0.2624], ["H", 0.3333, 0.5, 0.2624], ["H", 0.5, 0.8333, 0.2624], ["H", 0.6667, 0.6667, 0.2624], ["H", 0.6667, 0.1667, 0.2624], ["H", 0.8333, 0.5, 0.2624], ["H", 0.0, 0.8333, 0.2624], ["H", 1.0, 0.3333, 0.2624], ["O", 0.3169, 0.762, 0.8239], ["Be", 0.3531, 0.6772, 0.9263], ["O", 0.3011, 0.4086, 0.7655], ["Be", 0.387, 0.0679, 0.9387], ["Be", 0.7935, 0.0544, 0.8494], ["O", 0.9443, 0.9098, 0.7349], ["O", 0.0301, 0.6338, 0.8085], ["Be", 0.1387, 0.8432, 0.9313], ["Be", 0.7908, 0.8151, 0.729], ["In", 0.3227, 0.8578, 0.8852], ["O", 0.2013, 0.6621, 0.9128], ["Be", 0.1212, 0.5185, 0.731], ["Be", 0.889, 0.3718, 0.9474], ["O", 0.5088, 0.1672, 0.7617], ["Be", 0.4897, 0.3046, 0.9057], ["In", 0.8224, 0.3578, 0.6755], ["O", 0.7923, 0.3122, 0.719], ["O", 0.0591, 0.396, 0.7531], ["O", 0.4829, 0.4545, 0.6514], ["O", 0.4366, 0.824, 0.694], ["O", 0.9687, 0.0114, 0.7873], ["In", 0.9945, 0.5799, 0.8936], ["Be", 0.7488, 0.1657, 0.7329], ["Be", 0.5148, 0.4522, 0.7137], ["O", 0.6719, 0.7835, 0.7499], ["O", 0.0138, 0.5118, 0.9596], ["O", 0.6899, 0.1026, 0.9223], ["Be", 0.9516, 0.5703, 0.78], ["Be", 0.94, 0.8889, 0.8078], ["Be", 0.5242, 0.6858, 0.7383], ["O", 0.4897, 0.5838, 0.7126], ["Be", 0.8599, 0.1903, 0.9245], ["O", 0.3056, 0.6532, 0.9594], ["O", 0.3279, 0.1436, 0.96], ["O", 0.7808, 0.7871, 0.8167], ["Be", 0.0268, 0.6611, 0.6655], ["O", 0.1448, 0.9254, 0.7641], ["O", 0.8319, 0.187, 0.6534], ["O", 0.1297, 0.7601, 0.8597], ["Be", 0.4156, 0.8461, 0.6625], ["O", 0.7917, 0.1685, 0.765], ["O", 0.2334, 0.522, 0.8016], ["O", 0.962, 0.0033, 0.9604], ["O", 0.7628, 0.6363, 0.6511], ["O", 0.7943, 0.8191, 0.9179], ["Be", 0.9235, 0.3167, 0.7744], ["In", 0.8389, 0.4764, 0.8298], ["O", 0.5824, 0.2312, 0.8202], ["Be", 0.0521, 0.0003, 0.7605], ["O", 0.3832, 0.3376, 0.9219], ["Be", 0.4134, 0.9246, 0.821], ["In", 0.0499, 0.7722, 0.7308], ["O", 0.7269, 0.3195, 0.9603], ["O", 0.3564, 0.1647, 0.6514], ["Be", 0.7035, 0.0966, 0.7923], ["Be", 0.286, 0.246, 0.947], ["O", 0.9009, 0.221, 0.9593], ["Be", 0.1589, 0.7118, 0.8287], ["Be", 0.455, 0.1695, 0.7949], ["O", 0.8492, 0.4058, 0.7855], ["Be", 0.0175, 0.1649, 0.9484], ["O", 0.7739, 0.7655, 0.6967], ["O", 0.4653, 0.0867, 0.6978], ["O", 0.0009, 0.7545, 0.9147], ["Be", 0.6618, 0.5185, 0.865], ["Be", 0.055, 0.0255, 0.7137], ["O", 0.0408, 0.0039, 0.6495], ["O", 0.8091, 0.5379, 0.871], ["O", 0.6967, 0.2198, 0.8695], ["O", 0.523, 0.3838, 0.8763], ["O", 0.3472, 0.6981, 0.6474], ["O", 0.0756, 0.8982, 0.8198], ["Be", 0.6361, 0.1692, 0.8993], ["Be", 0.1896, 0.9362, 0.7959], ["O", 0.4656, 0.9882, 0.6479], ["In", 0.7094, 0.4028, 0.748], ["Be", 0.1559, 0.3959, 0.7801], ["O", 0.6535, 0.5004, 0.824], ["O", 0.5033, 0.03, 0.9586], ["Be", 0.6293, 0.6321, 0.8254], ["O", 0.6628, 0.3494, 0.6501], ["Be", 0.4378, 0.0954, 0.6657], ["Be", 0.5825, 0.9541, 0.9394], ["Be", 0.8629, 0.2965, 0.876], ["O", 0.6944, 0.8508, 0.6511], ["O", 0.4773, 0.84, 0.9147], ["O", 0.9726, 0.1485, 0.9156], ["Be", 0.8174, 0.9108, 0.9446], ["Be", 0.4168, 0.3693, 0.7718], ["Be", 0.5747, 0.1496, 0.848], ["In", 0.3631, 0.6107, 0.6853], ["O", 0.0236, 0.2777, 0.7989], ["O", 0.3505, 0.9995, 0.7996], ["Be", 0.085, 0.1474, 0.6647], ["O", 0.8854, 0.6095, 0.755], ["O", 0.9261, 0.8408, 0.8674], ["O", 0.6398, 0.6522, 0.8617], ["Be", 0.9332, 0.1177, 0.7985], ["In", 0.647, 0.8408, 0.7916], ["Be", 0.6281, 0.466, 0.6627], ["Be", 0.1116, 0.9288, 0.6664], ["Be", 0.6246, 0.1803, 0.9446], ["Be", 0.3439, 0.6324, 0.8251], ["O", 0.4023, 0.9185, 0.7424], ["Be", 0.325, 0.7584, 0.7452], ["O", 0.4048, 0.6836, 0.7563], ["O", 0.5388, 0.5307, 0.9614], ["O", 0.3057, 0.5515, 0.855], ["In", 0.1109, 0.3795, 0.8396], ["O", 0.528, 0.1952, 0.9172], ["O", 0.7887, 0.0604, 0.8146], ["Be", 0.0463, 0.8385, 0.8511], ["O", 0.5293, 0.4161, 0.7475], ["O", 0.1688, 0.6717, 0.7367], ["Be", 0.0229, 0.1868, 0.8848], ["O", 0.166, 0.2673, 0.8693], ["O", 0.007, 0.1196, 0.6944], ["O", 0.4303, 0.589, 0.9136], ["O", 0.6765, 0.8985, 0.9581], ["O", 0.1973, 0.2906, 0.6522], ["Be", 0.4526, 0.4935, 0.9355], ["In", 0.3615, 0.4325, 0.8795], ["O", 0.6729, 0.0338, 0.7141], ["O", 0.4985, 0.6419, 0.8078], ["O", 0.275, 0.9622, 0.917], ["O", 0.1577, 0.7895, 0.9609], ["Be", 0.5429, 0.3489, 0.8189], ["O", 0.5521, 0.9697, 0.793], ["In", 0.1993, 0.3226, 0.7236], ["In", 0.6126, 0.7752, 0.8961], ["In", 0.3438, 0.114, 0.7278], ["O", 0.9456, 0.647, 0.6935], ["Be", 0.7968, 0.631, 0.6916], ["Be", 0.7825, 0.8106, 0.8529], ["O", 0.4594, 0.9956, 0.8529], ["Be", 0.3533, 0.3053, 0.6645], ["O", 0.8926, 0.3499, 0.9114], ["O", 0.6609, 0.4837, 0.6971], ["O", 0.1633, 0.1344, 0.7396], ["O", 0.7189, 0.9085, 0.8615], ["In", 0.7885, 0.0189, 0.6815], ["Be", 0.4958, 0.9661, 0.7123], ["Be", 0.455, 0.003, 0.7707], ["O", 0.122, 0.8073, 0.6508], ["O", 0.1448, 0.9611, 0.699], ["O", 0.9718, 0.4368, 0.857], ["O", 0.3648, 0.3116, 0.7002], ["Be", 0.7344, 0.7498, 0.665], ["O", 0.172, 0.473, 0.7032], ["O", 0.9106, 0.1864, 0.8639], ["Be", 0.1616, 0.649, 0.9497], ["Be", 0.9077, 0.8043, 0.9006], ["Be", 0.3675, 0.5695, 0.7811], ["O", 0.1743, 0.2775, 0.9596], ["O", 0.9901, 0.5184, 0.6514], ["O", 0.4159, 0.2903, 0.799]]}, "structure_after_r2scan": {"lattice_angstrom": [[9.567, 5.524, 0.0], [-9.567, 5.524, 0.0], [0.0, 0.0, 45.911]], "sites_fractional": [["Ga", 0.9994, 0.5011, 0.6116], ["Ga", 0.1597, 0.8279, 0.6112], ["Ga", 0.0036, 0.9979, 0.61], ["Ga", 0.1697, 0.3273, 0.6134], ["Ga", 0.3338, 0.6678, 0.6089], ["Ga", 0.3339, 0.1637, 0.6115], ["Ga", 0.4951, 0.494, 0.6119], ["Ga", 0.668, 0.8372, 0.6106], ["Ga", 0.4954, 0.9996, 0.6092], ["Ga", 0.6637, 0.3331, 0.6106], ["Ga", 0.8224, 0.6605, 0.6118], ["Ga", 0.8322, 0.1698, 0.6128], ["N", 0.1647, 0.6655, 0.5969], ["N", 0.3253, 0.9946, 0.5966], ["N", 0.1688, 0.165, 0.5965], ["N", 0.3302, 0.497, 0.5981], ["N", 0.5027, 0.8362, 0.5963], ["N", 0.498, 0.3309, 0.5963], ["N", 0.6592, 0.6651, 0.5974], ["N", 0.837, 0.0049, 0.5981], ["N", 0.6659, 0.167, 0.5974], ["N", 0.8319, 0.5, 0.5972], ["N", 0.9911, 0.8257, 0.5972], ["N", 0.0033, 0.334, 0.5993], ["Ga", 0.1659, 0.6667, 0.5545], ["Ga", 0.3316, 0.9996, 0.5544], ["Ga", 0.1676, 0.167, 0.5545], ["Ga", 0.3328, 0.4986, 0.5551], ["Ga", 0.501, 0.834, 0.5541], ["Ga", 0.4997, 0.3329, 0.5545], ["Ga", 0.6655, 0.6661, 0.5549], ["Ga", 0.8341, 0.0013, 0.555], ["Ga", 0.6671, 0.1672, 0.5547], ["Ga", 0.8332, 0.5004, 0.5548], ["Ga", 0.9985, 0.8319, 0.5547], ["Ga", 0.0011, 0.3335, 0.5557], ["N", 0.0, 0.5, 0.5406], ["N", 0.1667, 0.8333, 0.5406], ["N", 0.0, 0.0, 0.5406], ["N", 0.1667, 0.3333, 0.5406], ["N", 0.3333, 0.6667, 0.5406], ["N", 0.3333, 0.1667, 0.5406], ["N", 0.5, 0.5, 0.5406], ["N", 0.6667, 0.8333, 0.5406], ["N", 0.5, 0.0, 0.5406], ["N", 0.6667, 0.3333, 0.5406], ["N", 0.8333, 0.6667, 0.5406], ["N", 0.8333, 0.1667, 0.5406], ["Ga", 0.0, 0.5, 0.498], ["Ga", 0.1667, 0.8333, 0.498], ["Ga", 0.0, 0.0, 0.498], ["Ga", 0.1667, 0.3333, 0.498], ["Ga", 0.3333, 0.6667, 0.498], ["Ga", 0.3333, 0.1667, 0.498], ["Ga", 0.5, 0.5, 0.498], ["Ga", 0.6667, 0.8333, 0.498], ["Ga", 0.5, 0.0, 0.498], ["Ga", 0.6667, 0.3333, 0.498], ["Ga", 0.8333, 0.6667, 0.498], ["Ga", 0.8333, 0.1667, 0.498], ["N", 0.1667, 0.6667, 0.484], ["N", 0.3333, 1.0, 0.484], ["N", 0.1667, 0.1667, 0.484], ["N", 0.3333, 0.5, 0.484], ["N", 0.5, 0.8333, 0.484], ["N", 0.5, 0.3333, 0.484], ["N", 0.6667, 0.6667, 0.484], ["N", 0.8333, 1.0, 0.484], ["N", 0.6667, 0.1667, 0.484], ["N", 0.8333, 0.5, 0.484], ["N", 0.0, 0.8333, 0.484], ["N", 1.0, 0.3333, 0.484], ["Ga", 0.1667, 0.6667, 0.4414], ["Ga", 0.3333, 1.0, 0.4414], ["Ga", 0.1667, 0.1667, 0.4414], ["Ga", 0.3333, 0.5, 0.4414], ["Ga", 0.5, 0.8333, 0.4414], ["Ga", 0.5, 0.3333, 0.4414], ["Ga", 0.6667, 0.6667, 0.4414], ["Ga", 0.8333, 1.0, 0.4414], ["Ga", 0.6667, 0.1667, 0.4414], ["Ga", 0.8333, 0.5, 0.4414], ["Ga", 0.0, 0.8333, 0.4414], ["Ga", 1.0, 0.3333, 0.4414], ["N", 0.0, 0.5, 0.4275], ["N", 0.1667, 0.8333, 0.4275], ["N", 0.0, 0.0, 0.4275], ["N", 0.1667, 0.3333, 0.4275], ["N", 0.3333, 0.6667, 0.4275], ["N", 0.3333, 0.1667, 0.4275], ["N", 0.5, 0.5, 0.4275], ["N", 0.6667, 0.8333, 0.4275], ["N", 0.5, 0.0, 0.4275], ["N", 0.6667, 0.3333, 0.4275], ["N", 0.8333, 0.6667, 0.4275], ["N", 0.8333, 0.1667, 0.4275], ["Ga", 0.0, 0.5, 0.3848], ["Ga", 0.1667, 0.8333, 0.3848], ["Ga", 0.0, 0.0, 0.3848], ["Ga", 0.1667, 0.3333, 0.3848], ["Ga", 0.3333, 0.6667, 0.3848], ["Ga", 0.3333, 0.1667, 0.3848], ["Ga", 0.5, 0.5, 0.3848], ["Ga", 0.6667, 0.8333, 0.3848], ["Ga", 0.5, 0.0, 0.3848], ["Ga", 0.6667, 0.3333, 0.3848], ["Ga", 0.8333, 0.6667, 0.3848], ["Ga", 0.8333, 0.1667, 0.3848], ["N", 0.1667, 0.6667, 0.3709], ["N", 0.3333, 1.0, 0.3709], ["N", 0.1667, 0.1667, 0.3709], ["N", 0.3333, 0.5, 0.3709], ["N", 0.5, 0.8333, 0.3709], ["N", 0.5, 0.3333, 0.3709], ["N", 0.6667, 0.6667, 0.3709], ["N", 0.8333, 1.0, 0.3709], ["N", 0.6667, 0.1667, 0.3709], ["N", 0.8333, 0.5, 0.3709], ["N", 0.0, 0.8333, 0.3709], ["N", 1.0, 0.3333, 0.3709], ["H", 0.3333, 1.0, 0.3487], ["H", 0.1667, 0.1667, 0.3487], ["H", 0.3333, 0.5, 0.3487], ["H", 0.5, 0.8333, 0.3487], ["H", 0.6667, 0.6667, 0.3487], ["H", 0.6667, 0.1667, 0.3487], ["H", 0.8333, 0.5, 0.3487], ["H", 0.0, 0.8333, 0.3487], ["H", 1.0, 0.3333, 0.3487], ["Ga", 0.0068, 0.5039, 0.0], ["Ga", 0.1685, 0.8296, 0.9997], ["Ga", 0.9977, 0.0021, 0.9999], ["Ga", 0.1703, 0.33, 0.999], ["Ga", 0.3329, 0.6641, 0.9989], ["Ga", 0.3337, 0.1628, 0.0005], ["Ga", 0.5054, 0.5032, 0.9996], ["Ga", 0.6666, 0.8451, 0.998], ["Ga", 0.4996, 0.0029, 0.9998], ["Ga", 0.6742, 0.3341, 0.9985], ["Ga", 0.8339, 0.6688, 0.0063], ["Ga", 0.8406, 0.173, 0.9986], ["N", 0.1697, 0.6667, 0.0151], ["N", 0.3327, 0.9973, 0.0142], ["N", 0.1676, 0.1632, 0.0146], ["N", 0.3354, 0.4984, 0.0132], ["N", 0.4978, 0.834, 0.0128], ["N", 0.5055, 0.3331, 0.0128], ["N", 0.6704, 0.6771, 0.0136], ["N", 0.8331, 0.0045, 0.0144], ["N", 0.6704, 0.1663, 0.0136], ["N", 0.8362, 0.5023, 0.0138], ["N", 0.0027, 0.8361, 0.0133], ["N", 0.007, 0.3372, 0.0139], ["Ga", 0.1674, 0.6664, 0.0566], ["Ga", 0.3335, 0.9996, 0.0565], ["Ga", 0.1668, 0.1666, 0.0565], ["Ga", 0.3326, 0.4994, 0.0558], ["Ga", 0.4994, 0.8333, 0.0557], ["Ga", 0.501, 0.3331, 0.0557], ["Ga", 0.6656, 0.6686, 0.0567], ["Ga", 0.8328, 0.0009, 0.0562], ["Ga", 0.6676, 0.1661, 0.056], ["Ga", 0.8336, 0.4985, 0.057], ["Ga", 0.0023, 0.8357, 0.0568], ["Ga", 0.0013, 0.3334, 0.0561], ["N", 0.0, 0.5, 0.0705], ["N", 0.1667, 0.8333, 0.0705], ["N", 0.0, 0.0, 0.0705], ["N", 0.1667, 0.3333, 0.0705], ["N", 0.3333, 0.6667, 0.0705], ["N", 0.3333, 0.1667, 0.0705], ["N", 0.5, 0.5, 0.0705], ["N", 0.6667, 0.8333, 0.0705], ["N", 0.5, 0.0, 0.0705], ["N", 0.6667, 0.3333, 0.0705], ["N", 0.8333, 0.6667, 0.0705], ["N", 0.8333, 0.1667, 0.0705], ["Ga", 0.0, 0.5, 0.1131], ["Ga", 0.1667, 0.8333, 0.1131], ["Ga", 0.0, 0.0, 0.1131], ["Ga", 0.1667, 0.3333, 0.1131], ["Ga", 0.3333, 0.6667, 0.1131], ["Ga", 0.3333, 0.1667, 0.1131], ["Ga", 0.5, 0.5, 0.1131], ["Ga", 0.6667, 0.8333, 0.1131], ["Ga", 0.5, 0.0, 0.1131], ["Ga", 0.6667, 0.3333, 0.1131], ["Ga", 0.8333, 0.6667, 0.1131], ["Ga", 0.8333, 0.1667, 0.1131], ["N", 0.1667, 0.6667, 0.1271], ["N", 0.3333, 1.0, 0.1271], ["N", 0.1667, 0.1667, 0.1271], ["N", 0.3333, 0.5, 0.1271], ["N", 0.5, 0.8333, 0.1271], ["N", 0.5, 0.3333, 0.1271], ["N", 0.6667, 0.6667, 0.1271], ["N", 0.8333, 1.0, 0.1271], ["N", 0.6667, 0.1667, 0.1271], ["N", 0.8333, 0.5, 0.1271], ["N", 0.0, 0.8333, 0.1271], ["N", 1.0, 0.3333, 0.1271], ["Ga", 0.1667, 0.6667, 0.1697], ["Ga", 0.3333, 1.0, 0.1697], ["Ga", 0.1667, 0.1667, 0.1697], ["Ga", 0.3333, 0.5, 0.1697], ["Ga", 0.5, 0.8333, 0.1697], ["Ga", 0.5, 0.3333, 0.1697], ["Ga", 0.6667, 0.6667, 0.1697], ["Ga", 0.8333, 1.0, 0.1697], ["Ga", 0.6667, 0.1667, 0.1697], ["Ga", 0.8333, 0.5, 0.1697], ["Ga", 0.0, 0.8333, 0.1697], ["Ga", 1.0, 0.3333, 0.1697], ["N", 0.0, 0.5, 0.1837], ["N", 0.1667, 0.8333, 0.1837], ["N", 0.0, 0.0, 0.1837], ["N", 0.1667, 0.3333, 0.1837], ["N", 0.3333, 0.6667, 0.1837], ["N", 0.3333, 0.1667, 0.1837], ["N", 0.5, 0.5, 0.1837], ["N", 0.6667, 0.8333, 0.1837], ["N", 0.5, 0.0, 0.1837], ["N", 0.6667, 0.3333, 0.1837], ["N", 0.8333, 0.6667, 0.1837], ["N", 0.8333, 0.1667, 0.1837], ["Ga", 0.0, 0.5, 0.2263], ["Ga", 0.1667, 0.8333, 0.2263], ["Ga", 0.0, 0.0, 0.2263], ["Ga", 0.1667, 0.3333, 0.2263], ["Ga", 0.3333, 0.6667, 0.2263], ["Ga", 0.3333, 0.1667, 0.2263], ["Ga", 0.5, 0.5, 0.2263], ["Ga", 0.6667, 0.8333, 0.2263], ["Ga", 0.5, 0.0, 0.2263], ["Ga", 0.6667, 0.3333, 0.2263], ["Ga", 0.8333, 0.6667, 0.2263], ["Ga", 0.8333, 0.1667, 0.2263], ["N", 0.1667, 0.6667, 0.2402], ["N", 0.3333, 1.0, 0.2402], ["N", 0.1667, 0.1667, 0.2402], ["N", 0.3333, 0.5, 0.2402], ["N", 0.5, 0.8333, 0.2402], ["N", 0.5, 0.3333, 0.2402], ["N", 0.6667, 0.6667, 0.2402], ["N", 0.8333, 1.0, 0.2402], ["N", 0.6667, 0.1667, 0.2402], ["N", 0.8333, 0.5, 0.2402], ["N", 0.0, 0.8333, 0.2402], ["N", 1.0, 0.3333, 0.2402], ["H", 0.3333, 1.0, 0.2624], ["H", 0.1667, 0.1667, 0.2624], ["H", 0.3333, 0.5, 0.2624], ["H", 0.5, 0.8333, 0.2624], ["H", 0.6667, 0.6667, 0.2624], ["H", 0.6667, 0.1667, 0.2624], ["H", 0.8333, 0.5, 0.2624], ["H", 0.0, 0.8333, 0.2624], ["H", 1.0, 0.3333, 0.2624], ["O", 0.3135, 0.767, 0.8255], ["Be", 0.3506, 0.6791, 0.9267], ["O", 0.3006, 0.414, 0.767], ["Be", 0.3848, 0.0697, 0.939], ["Be", 0.7926, 0.0581, 0.8498], ["O", 0.9413, 0.9109, 0.7358], ["O", 0.0247, 0.6335, 0.8098], ["Be", 0.1368, 0.8463, 0.9317], ["Be", 0.7879, 0.8154, 0.7296], ["In", 0.3199, 0.8598, 0.8854], ["O", 0.1983, 0.664, 0.9133], ["Be", 0.118, 0.5224, 0.7319], ["Be", 0.8876, 0.3737, 0.9476], ["O", 0.5075, 0.1721, 0.7628], ["Be", 0.4871, 0.306, 0.9056], ["In", 0.8225, 0.3584, 0.6761], ["O", 0.7919, 0.3162, 0.7197], ["O", 0.0584, 0.4037, 0.7546], ["O", 0.4821, 0.4555, 0.6518], ["O", 0.4361, 0.8272, 0.6948], ["O", 0.969, 0.0164, 0.7879], ["In", 0.992, 0.5845, 0.8938], ["Be", 0.7501, 0.1702, 0.7334], ["Be", 0.512, 0.4528, 0.7143], ["O", 0.6678, 0.7817, 0.7504], ["O", 0.0118, 0.5133, 0.9599], ["O", 0.6878, 0.1039, 0.9226], ["Be", 0.9467, 0.5722, 0.7812], ["Be", 0.9369, 0.8923, 0.8082], ["Be", 0.519, 0.6857, 0.7391], ["O", 0.4798, 0.581, 0.7138], ["Be", 0.858, 0.1915, 0.9249], ["O", 0.3024, 0.6539, 0.9598], ["O", 0.3259, 0.1451, 0.9603], ["O", 0.7781, 0.7928, 0.8175], ["Be", 0.0253, 0.6621, 0.6661], ["O", 0.1494, 0.9359, 0.764], ["O", 0.8285, 0.1873, 0.6536], ["O", 0.1252, 0.7633, 0.8605], ["Be", 0.418, 0.8503, 0.6631], ["O", 0.793, 0.1717, 0.7656], ["O", 0.2314, 0.5268, 0.8031], ["O", 0.9606, 0.0053, 0.9609], ["O", 0.7626, 0.6379, 0.6516], ["O", 0.7917, 0.8207, 0.9187], ["Be", 0.9226, 0.3216, 0.7751], ["In", 0.832, 0.4725, 0.8308], ["O", 0.5821, 0.2388, 0.8214], ["Be", 0.0507, 0.0066, 0.7607], ["O", 0.3819, 0.3396, 0.9223], ["Be", 0.4094, 0.9292, 0.8221], ["In", 0.046, 0.7742, 0.7315], ["O", 0.7252, 0.3207, 0.9605], ["O", 0.3561, 0.1666, 0.6518], ["Be", 0.7033, 0.0997, 0.7927], ["Be", 0.2835, 0.2465, 0.947], ["O", 0.8994, 0.2224, 0.9598], ["Be", 0.1535, 0.7142, 0.8296], ["Be", 0.4549, 0.1757, 0.7958], ["O", 0.8446, 0.4072, 0.7863], ["Be", 0.0155, 0.1666, 0.9489], ["O", 0.7706, 0.7651, 0.6974], ["O", 0.4601, 0.0875, 0.6988], ["O", 0.9976, 0.7578, 0.9155], ["Be", 0.6594, 0.5225, 0.8651], ["Be", 0.0493, 0.0274, 0.714], ["O", 0.0407, 0.0049, 0.6497], ["O", 0.8054, 0.5399, 0.8717], ["O", 0.6962, 0.2219, 0.8699], ["O", 0.5203, 0.3864, 0.8764], ["O", 0.3501, 0.7028, 0.6478], ["O", 0.0725, 0.8996, 0.8198], ["Be", 0.6353, 0.1719, 0.8997], ["Be", 0.1891, 0.9435, 0.7963], ["O", 0.4689, 0.9929, 0.6488], ["In", 0.7062, 0.4049, 0.7487], ["Be", 0.1541, 0.4018, 0.7812], ["O", 0.6504, 0.5056, 0.8251], ["O", 0.5017, 0.0328, 0.959], ["Be", 0.6264, 0.6373, 0.8264], ["O", 0.6633, 0.3513, 0.6507], ["Be", 0.437, 0.0982, 0.6665], ["Be", 0.5798, 0.9559, 0.9396], ["Be", 0.8627, 0.2986, 0.8767], ["O", 0.6935, 0.8518, 0.6514], ["O", 0.4738, 0.8419, 0.9153], ["O", 0.9697, 0.1482, 0.9162], ["Be", 0.816, 0.9149, 0.9449], ["Be", 0.4168, 0.3752, 0.7729], ["Be", 0.5727, 0.1541, 0.8488], ["In", 0.3584, 0.613, 0.6859], ["O", 0.0222, 0.2824, 0.7999], ["O", 0.3493, 0.0054, 0.8006], ["Be", 0.0809, 0.1476, 0.6651], ["O", 0.8831, 0.6131, 0.756], ["O", 0.9245, 0.8463, 0.8679], ["O", 0.6384, 0.6572, 0.8626], ["Be", 0.932, 0.1225, 0.7988], ["In", 0.6432, 0.8434, 0.7917], ["Be", 0.6262, 0.4661, 0.6632], ["Be", 0.1095, 0.9294, 0.6669], ["Be", 0.6227, 0.1824, 0.9449], ["Be", 0.3415, 0.6376, 0.8265], ["O", 0.4004, 0.9235, 0.7433], ["Be", 0.3232, 0.7632, 0.7462], ["O", 0.403, 0.6887, 0.7577], ["O", 0.5375, 0.5318, 0.9619], ["O", 0.3034, 0.5573, 0.8563], ["In", 0.1097, 0.3833, 0.8406], ["O", 0.5273, 0.1982, 0.9175], ["O", 0.7879, 0.0646, 0.8151], ["Be", 0.0428, 0.8412, 0.8513], ["O", 0.5287, 0.4217, 0.7485], ["O", 0.1676, 0.6769, 0.7374], ["Be", 0.0217, 0.1881, 0.8854], ["O", 0.1655, 0.2719, 0.8703], ["O", 0.9991, 0.1166, 0.6943], ["O", 0.4282, 0.5915, 0.9144], ["O", 0.6749, 0.902, 0.9586], ["O", 0.195, 0.2909, 0.6527], ["Be", 0.4509, 0.4951, 0.9359], ["In", 0.3605, 0.4374, 0.88], ["O", 0.6709, 0.0379, 0.7148], ["O", 0.4953, 0.6469, 0.8092], ["O", 0.2731, 0.9645, 0.9173], ["O", 0.1564, 0.7912, 0.9611], ["Be", 0.5388, 0.3541, 0.8206], ["O", 0.5512, 0.9749, 0.7936], ["In", 0.2086, 0.3324, 0.7246], ["In", 0.6103, 0.7783, 0.8968], ["In", 0.3348, 0.1056, 0.7294], ["O", 0.9435, 0.6481, 0.694], ["Be", 0.7947, 0.6314, 0.6918], ["Be", 0.7806, 0.8161, 0.8535], ["O", 0.4559, 0.0013, 0.8536], ["Be", 0.3526, 0.3063, 0.6651], ["O", 0.8901, 0.3498, 0.912], ["O", 0.6578, 0.4855, 0.6976], ["O", 0.1582, 0.1387, 0.7395], ["O", 0.7165, 0.9131, 0.8624], ["In", 0.7827, 0.0192, 0.6818], ["Be", 0.4938, 0.9695, 0.713], ["Be", 0.4554, 0.0088, 0.7717], ["O", 0.1213, 0.8085, 0.6514], ["O", 0.1394, 0.9615, 0.6996], ["O", 0.969, 0.4389, 0.858], ["O", 0.3653, 0.3131, 0.7006], ["Be", 0.7338, 0.7515, 0.6654], ["O", 0.1691, 0.4753, 0.7045], ["O", 0.9104, 0.1893, 0.8645], ["Be", 0.1592, 0.6502, 0.9498], ["Be", 0.9055, 0.8082, 0.9011], ["Be", 0.3655, 0.5748, 0.7826], ["O", 0.1726, 0.2787, 0.9599], ["O", 0.9886, 0.5196, 0.6518], ["O", 0.4134, 0.2944, 0.8001]]}, "definitions": "The barrier for holes is the channel's valence edge less the insulator's, and that for electrons is the insulator's conduction edge less the channel's. By our own rule, the glass's valence edge passes over one filled level for every 20 anions, which in oxides usually puts it 0.2 to 0.7 eV under the highest, and with nitrogen can put it further. Its conduction edge passes over up to as many empty levels that are spread over fewer than ten atoms.", "run_times": ["r²SCAN and HSE06 on the channel's crystal (4 atoms): 11 s on 16 vCPUs (Intel Xeon).", "melt, quench and vibrations of the glass with PET-MAD, 6 runs (147 atoms): 3,215 to 3,919 s each on 4 vCPUs (AMD EPYC).", "r²SCAN relaxation of the glass in the DFT code, 6 runs (147 atoms): 202 to 343 s each on 16 vCPUs (Intel Xeon).", "levels of the glass in the DFT code, once with HSE06 and twice with dielectric-dependent PBE0, 6 runs (147 atoms): 255 to 648 s each on 16 vCPUs (Intel Xeon).", "melt and quench of the insulator on the channel with PET-MAD, 10 runs (324 atoms): 905 to 3,066 s each on 16 vCPUs (AMD EPYC, Intel Xeon).", "r²SCAN relaxation of the stack in the DFT code, 10 runs (414 atoms): 380 to 830 s each on 16 vCPUs (Intel Xeon)."]}